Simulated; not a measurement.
{"reaction": "[Ce(H₂O)₈]³⁺ + C₄H₄O₆²⁻ ⇌ [Ce(C₄H₄O₆)(H₂O)₆]⁺ + 2 H₂O", "what": "Binding of C₄H₄O₆²⁻, to give Ce(III) with 1 × L-tartrate, at a net charge of +1", "ligand": {"name": "L-tartrate", "as_a_neutral_molecule": "C₄H₆O₆", "SMILES_without_its_movable_protons,_and_with_its_donors_numbered": "[O-:2]C(=[O:3])[C@H]([O-:1])[C@@H]([O-:6])C([O-:4])=[O:5]"}, "about": "An equilibrium in water at 25 °C and infinite dilution, of the sort that decides what wet etches, cleans and polishes dissolve and keep in solution. A complex here has one central atom, and is given in its lowest form found, with whatever number of bound waters that has. Ions and ligands are crossed to fill series, so many of these species would really precipitate, polymerise or react further, or form too slowly to be seen, and none of that is considered.", "series": ["Binding of C₄H₄O₆²⁻, to give M(III) with 1 × L-tartrate, at a net charge of +1", "Binding of L, with a charge of −2, to give Ce(III) with 1 × L, at a net charge of +1", "Binding of C₄H₄O₆²⁻, to give Ce(III) with n × L-tartrate, at a net charge of +3 − 2n"], "method": {"solvent": "There are two models of the water, both inside a continuum. The fuller one gives each solute 12 explicit outer waters, beyond any that are bound to its centre. The other has no outer waters. The continuum has no hydrogen bonds, and hydrates small or highly charged ions too weakly, so without outer waters a reaction that neutralises charge is often too favourable by many powers of ten.", "structures": "The learned potential OrbMol-v2, with a cheap continuum and corrections from DFT, searched the number of bound waters, the donors, the protons' places, the shape and the conformation. The lowest forms were then relaxed in B3LYP-D4 by PySCF, in C-PCM water with SMD's radii, with def2-SVP on H to F, def2-TZVP on heavier atoms (less the main groups' f functions), and diffuse functions on N, chalcogens and halogens. They were ranked by their free energy in ωB97M-V, the main method, less 8 kJ/mol for each bound water, which is our estimate of its gain from outer waters. The lowest was given outer waters, as were any close second and any likely form with one or two more bound waters, which may last only among outer ones. The lowest of those was then taken, by that method and the potential's vibrations, or by DFT's own where those were in doubt. It's used in every method. The model with no outer waters uses the form from which that cluster was begun, which needn't be its own lowest. Except under its clusters, a species is described below as it is with no outer waters.", "outer_waters": "The learned potential searched about 250 arrangements of the outer waters on that form, and B3LYP-D4 relaxed the whole of the likeliest cluster in which the solute keeps its protons and ligands. Its vibrations are from one-sided differences of DFT's forces, less the potential's estimate of their anharmonic error. A solute X has the chemical potential of X(H₂O)₁₂, less that of (H₂O)₁₂ at a twelfth of the liquid's concentration. One minimum so stands for the liquid's many arrangements. Bound waters may come off as it relaxes, which leaves more than 12 outer ones, and those further ones are subtracted at water's own chemical potential. The solute's conformation isn't searched again among the waters, so it may keep an inner hydrogen bond that they would really open. A free ligand, or an ion with only water's ligands, usually has the mean of two or three independent searches. Any CCSD(T) value with outer waters is ωB97M-V's, plus what CCSD(T) changes in the reaction without them, in which each proton is for this counted as H₃O⁺ less H₂O. There is none if a species has another form among the waters.", "free_energies": "All methods share the terms for nuclear motion: a rigid rotor with B3LYP-D4's unscaled harmonic vibrations, from differences of its forces, with Grimme's free-rotor entropy for modes under about 100 cm⁻¹. Small imaginary wavenumbers, which waters' nearly free turns often give, count as real. The terms include the spin's multiplicity and the symmetry number, which for a complex and its clusters is that of its donors on the nearest ideal polyhedron, halved if it's chiral and its ligand isn't. A linear complex has the whole molecule's, if that is larger. Other forms, conformers and orbital degeneracy aren't counted. Solutes are at 1 mol/L, and water is the pure liquid.", "stand_ins": "So it searched again, with a closed-shell element standing in for the centre, for the forms and outer waters of [Ce(H₂O)₈]³⁺, and for the forms and outer waters of [Ce(C₄H₄O₆)(H₂O)₆]⁺. DFT relaxed both results with the real element, and the second was taken if it was clearly lower or a new form.", "energies": "Final energies are single points by PySCF, in the def2-TZVPD basis with density fitting, in SMD's continuum of water at 25 °C, with SMD18's radii for Br and I and at least 2 Å for each metal. Elements past Kr have def2's scalar-relativistic core potentials, and there is no other relativity, no spin–orbit coupling and no counterpoise correction. The second continuum is C-PCM, with 1.2 times the van der Waals radii (1.32 Å for H, and at least 2.4 Å for metals) and no surface tensions. The values in a vacuum are on the same structures. There most ions with two or more negative charges don't bind their last electrons, which only the basis holds in. Ce has def2-TZVP, with no diffuse functions. Open shells are unrestricted. Several fillings of the centre's open shell were tried where its levels lie close. ", "water": "With outer waters, a water molecule's chemical potential is the step from (H₂O)₁₂ to (H₂O)₁₃, by the means of about 16 searches of each. Without them, it's that of one molecule in the continuum, at 55.34 mol/L.", "properties": "Charges, spins and Wiberg's bond orders are of ωB97M-V's orbitals in SMD, in intrinsic atomic orbitals that are built on the free atoms' Hartree–Fock orbitals. The frontier levels are that calculation's too, where the lowest empty one is often a diffuse state, and the dipole is about the centre of mass.", "tests": "Of 464 species that were searched again with twice the starts, 13 came out over 14 kJ/mol lower with outer waters, which is 2.5 powers of ten in a constant, and 13 as much higher. The largest fall was 25 kJ/mol. Of 925 searches of outer waters on ions that had several, 1 ended over 25 kJ/mol above their middle one, or the lower of two. Such a stray is left out, but wouldn't be noticed in a complex with a ligand, which nearly always has only one. In 189 reactions with no outer waters, ωB97M-V/def2-QZVPPD was 2.9 kJ/mol from the main method on average (4.2% of their free energies' mean size). In 189 reactions with no outer waters, ωB97M-V by Psi4 was 0.9 kJ/mol from the main method on average (1.3% of their free energies' mean size).", "runs": "The runs below include those on rival forms, whose warnings needn't apply to the forms that are used."}, "results": [{"model": "with 12 outer waters", "equation": "[Ce(H₂O)₈]³⁺ + C₄H₄O₆²⁻ ⇌ [Ce(C₄H₄O₆)(H₂O)₆]⁺ + 2 H₂O", "known_error": "Against 553 binding constants that were measured, or follow from measured constants, ωB97M-V's values with 12 outer waters were 2.5 powers of ten off on average (50% of their mean size), with a mean error of +1.8. The other methods' average misses were: PBE0-D3(BJ) 3.3, r²SCAN-D4 2.9, CCSD(T) 2.5 (on 131). Between like-charged cases that differ only in the ion or the ligand, the 2741 changes were off by 67% of their measured mean size, and 92% of the 1754 of a power of ten or more had the right sign. Within one oxidation state, the 2708 changes were off by 67% of their measured mean size, and 92% of the 1736 of a power of ten or more had the right sign. The check of ωB97M-V, whose marks were 2 powers of ten, 50% and 85%, was missed. For the 80 with a ligand that we class, like this one, as binding by three or more donors, the mean error was +6.2, with a standard deviation of 4.0. For the 22 with this case's charges, the mean error was +1.6, with a standard deviation of 1.7. For the 12 with this ion, the mean error was +1.8, with a standard deviation of 2.0. For the 13 with this ligand, the mean error was +1.7, with a standard deviation of 2.1.", "scatter": "Independent searches of one solute's outer waters scatter by about 6 kJ/mol, which here is a standard deviation of about 1.4 in the value.", "log₁₀ K of binding": {"ωB97M-V": 3.5, "PBE0-D3(BJ)": 4.6, "r²SCAN-D4": 4.8}, "agreement": "The 3 methods agree in sign, and span 1.3, or 37% of ωB97M-V's value. They share the structures and the model of the water, whose errors aren't in that spread."}, {"model": "with no outer waters", "equation": "[Ce(H₂O)₈]³⁺ + C₄H₄O₆²⁻ ⇌ [Ce(C₄H₄O₆)(H₂O)₆]⁺ + 2 H₂O", "known_error": "Against 553 binding constants that were measured, or follow from measured constants, ωB97M-V's values with no outer waters were 9.3 powers of ten off on average (185% of their mean size), with a mean error of +9.3. The other methods' average misses were: PBE0-D3(BJ) 10.0, r²SCAN-D4 10.1, LC-ωPBE-D3(BJ) 10.4, CCSD(T) 9.1 (on 188). Between like-charged cases that differ only in the ion or the ligand, the 2741 changes were off by 121% of their measured mean size, and 93% of the 1754 of a power of ten or more had the right sign. Within one oxidation state, the 2708 changes were off by 120% of their measured mean size, and 93% of the 1736 of a power of ten or more had the right sign. The check of ωB97M-V, whose marks were 2 powers of ten, 50% and 85%, was missed. For the 80 with a ligand that we class, like this one, as binding by three or more donors, the mean error was +16.8, with a standard deviation of 9.9. For the 22 with this case's charges, the mean error was +14.4, with a standard deviation of 6.3. For the 12 with this ion, the mean error was +8.8, with a standard deviation of 4.4. For the 13 with this ligand, the mean error was +6.7, with a standard deviation of 3.4.", "log₁₀ K of binding": {"ωB97M-V": 11.1, "PBE0-D3(BJ)": 10.9, "r²SCAN-D4": 11.8, "LC-ωPBE-D3(BJ)": 10.4}, "agreement": "The 4 methods agree in sign, and span 1.4, or 13% of ωB97M-V's value. They share the structures and the model of the water, whose errors aren't in that spread.", "in_another_continuum": {"ωB97M-V in C-PCM": 21.2}}], "free_energy's_parts_kJ_per_mol": {"ωB97M-V energy in a vacuum": -2146.2, "ωB97M-V SMD solvation": 2077.2, "B3LYP-D4 nuclear motion, with spin and symmetry": 5.8, "total with no outer waters": -63.2, "ωB97M-V change to the model with outer waters": 43.5, "total with 12 outer waters": -19.7}, "species": [{"species": "[Ce(H₂O)₈]³⁺", "spin": "doublet", "spins_tried": ["doublet"], "ωB97M-V_⟨S²⟩": 0.75, "coordination_number": 8, "shape": "square antiprismatic", "bonds_to_the_centre": [{"donor": "H₂O", "B3LYP-D4_lengths_Å": [2.553, 2.557, 2.558, 2.562, 2.57, 2.571, 2.587, 2.587], "ωB97M-V_bond_orders": [0.32, 0.32, 0.32, 0.32, 0.31, 0.31, 0.3, 0.3]}], "ωB97M-V_charges_e": {"Ce": 1.59, "H₂O, on average": 0.18}, "ωB97M-V_spin_on_the_centre": 1.0, "most_positive_proton": {"on": "O", "ωB97M-V_charge_e": 0.432, "B3LYP-D4_bond_length_Å": 0.971}, "ωB97M-V_levels_eV": {"highest filled": -9.406, "lowest empty": 0.148}, "ωB97M-V_dipole_D": 0.64, "ωB97M-V_SMD_solvation_energy_kJ_per_mol": -1853.2, "B3LYP-D4_zero_point_energy_kJ_per_mol": 493.0, "symmetry_number": 8, "searched": {"relaxations by the learned potential": 528, "constitutions ranked by DFT": 22, "forms that DFT began to relax": 13}, "other_forms": [{"form": "[Ce(H₂O)₉]³⁺", "spin": "doublet", "shape": "tricapped trigonal prismatic", "donors": {"H₂O": 9}, "free_energy_above_it_with_no_outer_waters_kJ_per_mol": {"ωB97M-V": -2.5, "PBE0-D3(BJ)": 3.0, "r²SCAN-D4": -5.6, "LC-ωPBE-D3(BJ)": 4.5}}, {"form": "[Ce(H₂O)₇]³⁺", "spin": "doublet", "shape": "capped octahedral", "donors": {"H₂O": 7}, "free_energy_above_it_with_no_outer_waters_kJ_per_mol": {"ωB97M-V": 10.2, "PBE0-D3(BJ)": 6.1, "r²SCAN-D4": 14.4, "LC-ωPBE-D3(BJ)": 4.2}}], "forms_compared_with_outer_waters": {"about": "Each is from its own search, and as DFT left it. ", "forms": [{"form": "[Ce(H₂O)₈]³⁺", "spin": "doublet", "shape": "square antiprismatic", "donors": {"H₂O": 8}}, {"form": "[Ce(H₂O)₉]³⁺", "spin": "doublet", "shape": "capped square antiprismatic", "donors": {"H₂O": 9}}]}, "its_clusters_with_outer_waters": [{"hydrogen_bonds_given_to_the_outer_waters": 15, "hydrogen_bonds_taken_from_them": 6, "ωB97M-V_charge_on_them_e": 0.63, "B3LYP-D4_bonds_to_the_centre_Å": {"H₂O": [2.527, 2.54, 2.597, 2.598, 2.6, 2.601, 2.615, 2.618]}, "ωB97M-V_chemical_potential_less_that_with_no_outer_waters_kJ_per_mol": -4.1}, {"hydrogen_bonds_given_to_the_outer_waters": 15, "hydrogen_bonds_taken_from_them": 2, "ωB97M-V_charge_on_them_e": 0.85, "B3LYP-D4_bonds_to_the_centre_Å": {"H₂O": [2.527, 2.531, 2.538, 2.554, 2.568, 2.568, 2.625, 2.665]}, "ωB97M-V_chemical_potential_less_that_with_no_outer_waters_kJ_per_mol": -20.2}]}, {"species": "C₄H₄O₆²⁻", "spin": "singlet", "the_ligands'_movable_protons_are_on": {"alcohol O": 2}, "most_positive_proton": {"on": "O", "ωB97M-V_charge_e": 0.388, "B3LYP-D4_bond_length_Å": 0.979}, "ωB97M-V_most_negative_donor's_charge_e": -0.76, "ωB97M-V_levels_eV": {"highest filled": -9.441, "lowest empty": 1.04}, "ωB97M-V_dipole_D": 1.06, "ωB97M-V_SMD_solvation_energy_kJ_per_mol": -818.2, "B3LYP-D4_zero_point_energy_kJ_per_mol": 233.3, "symmetry_number": 2, "searched": {"relaxations by the learned potential": 220, "constitutions ranked by DFT": 2, "forms that DFT began to relax": 2}, "its_clusters_with_outer_waters": [{"hydrogen_bonds_given_to_the_outer_waters": 0, "hydrogen_bonds_taken_from_them": 10, "ωB97M-V_charge_on_them_e": -0.6, "ωB97M-V_chemical_potential_less_that_with_no_outer_waters_kJ_per_mol": -13.2}, {"hydrogen_bonds_given_to_the_outer_waters": 0, "hydrogen_bonds_taken_from_them": 9, "ωB97M-V_charge_on_them_e": -0.59, "ωB97M-V_chemical_potential_less_that_with_no_outer_waters_kJ_per_mol": -13.2}, {"hydrogen_bonds_given_to_the_outer_waters": 0, "hydrogen_bonds_taken_from_them": 9, "ωB97M-V_charge_on_them_e": -0.6, "ωB97M-V_chemical_potential_less_that_with_no_outer_waters_kJ_per_mol": -10.6}]}, {"species": "[Ce(C₄H₄O₆)(H₂O)₆]⁺", "spin": "doublet", "spins_tried": ["doublet"], "ωB97M-V_⟨S²⟩": 0.75, "coordination_number": 8, "shape": "dodecahedral", "bonds_to_the_centre": [{"donor": "carboxyl O of C₄H₄O₆", "B3LYP-D4_lengths_Å": [2.442, 2.473], "ωB97M-V_bond_orders": [0.44, 0.4]}, {"donor": "H₂O", "B3LYP-D4_lengths_Å": [2.575, 2.587, 2.594, 2.599, 2.601, 2.605], "ωB97M-V_bond_orders": [0.3, 0.31, 0.29, 0.3, 0.29, 0.29]}], "ωB97M-V_charges_e": {"Ce": 1.48, "C₄H₄O₆": -1.35, "H₂O, on average": 0.14}, "ωB97M-V_spin_on_the_centre": 1.01, "the_ligands'_movable_protons_are_on": {"alcohol O": 2}, "most_positive_proton": {"on": "O", "ωB97M-V_charge_e": 0.43, "B3LYP-D4_bond_length_Å": 0.971}, "ωB97M-V_levels_eV": {"highest filled": -8.999, "lowest empty": 0.34}, "ωB97M-V_dipole_D": 25.9, "ωB97M-V_SMD_solvation_energy_kJ_per_mol": -532.6, "B3LYP-D4_zero_point_energy_kJ_per_mol": 613.2, "symmetry_number": 1, "searched": {"relaxations by the learned potential": 1032, "constitutions ranked by DFT": 144, "forms that DFT began to relax": 36}, "other_forms": [{"form": "[Ce(C₄H₄O₆)(H₂O)₅]⁺", "spin": "doublet", "shape": "dodecahedral", "donors": {"carboxyl O of C₄H₄O₆": 2, "alcohol OH of C₄H₄O₆": 1, "H₂O": 5}, "the_ligands'_movable_protons_are_on": {"alcohol O, bound to the centre": 1, "alcohol O": 1}, "free_energy_above_it_with_no_outer_waters_kJ_per_mol": {"ωB97M-V": 1.2, "PBE0-D3(BJ)": 0.3, "r²SCAN-D4": 6.3, "LC-ωPBE-D3(BJ)": -5.5}}], "B3LYP-D4_harmonic_wavenumbers_cm⁻¹": "7 24 32 46 50 65 70 80 84 88 90 98 103 112 115 120 121 139 148 166 184 189 196 207 213 226 232 237 245 249 253 266 270 274 276 284 296 300 318 334 363 374 384 386 400 402 462 465 515 568 697 718 755 795 810 830 947 949 1034 1095 1108 1197 1226 1255 1335 1360 1369 1453 1461 1563 1564 1565 1568 1579 1584 1597 1610 3054 3098 3361 3405 3699 3754 3756 3757 3759 3760 3804 3806 3834 3836 3837 3839", "B3LYP-D4_atoms_Å": "Ce 0.000 0.000 0.000; O 0.959 -1.176 -1.913; C 2.181 -1.156 -2.285; O 3.119 -1.693 -1.662; C 2.478 -0.338 -3.547; O 3.579 -0.904 -4.231; C 2.795 1.146 -3.188; O 3.027 1.872 -4.379; C 1.666 1.767 -2.358; O 1.637 1.476 -1.121; O 0.817 2.468 -2.951; H 1.577 -0.345 -4.184; H 3.723 1.159 -2.598; O 0.735 1.419 2.019; O -0.554 -2.048 1.492; O -1.923 -1.317 -1.163; O 2.216 -1.034 0.882; O -1.296 1.796 -1.337; O -2.185 0.558 1.296; H 3.765 -0.348 -5.004; H 2.170 2.237 -4.664; H 1.675 1.658 2.047; H 0.254 2.249 2.171; H 0.000 -2.177 2.278; H -1.469 -2.149 1.799; H -1.871 -1.317 -2.132; H -2.815 -0.995 -0.954; H 2.673 -1.384 0.079; H 2.832 -0.398 1.276; H -0.664 2.172 -1.999; H -2.055 1.466 -1.843; H -2.151 0.418 2.256; H -2.510 1.465 1.181", "forms_compared_with_outer_waters": {"about": "Each is from its own search, and as DFT left it. Their free energies are by ωB97M-V and the learned potential's vibrations, and are unsure by about 10 kJ/mol. ", "forms": [{"form": "[Ce(C₄H₄O₆)(H₂O)₆]⁺", "spin": "doublet", "shape": "dodecahedral", "donors": {"carboxyl O of C₄H₄O₆": 2, "H₂O": 6}, "the_ligands'_movable_protons_are_on": {"alcohol O": 2}, "free_energy_kJ_per_mol": 0}, {"form": "[Ce(C₄H₄O₆)(H₂O)₇]⁺", "spin": "doublet", "shape": "capped square antiprismatic", "donors": {"carboxyl O of C₄H₄O₆": 2, "H₂O": 7}, "the_ligands'_movable_protons_are_on": {"alcohol O": 2}, "free_energy_kJ_per_mol": 2}]}, "its_clusters_with_outer_waters": [{"hydrogen_bonds_given_to_the_outer_waters": 10, "hydrogen_bonds_taken_from_them": 9, "ωB97M-V_charge_on_them_e": 0.18, "B3LYP-D4_bonds_to_the_centre_Å": {"carboxyl O of C₄H₄O₆": [2.528, 2.56], "H₂O": [2.567, 2.583, 2.585, 2.613, 2.633, 2.635]}, "ωB97M-V_chemical_potential_less_that_with_no_outer_waters_kJ_per_mol": 1.0}], "the_first_cluster's_B3LYP-D4_atoms_Å": "Ce 0.000 0.000 0.000; O 0.951 -1.476 -1.820; C 2.118 -1.383 -2.325; O 3.169 -1.678 -1.713; C 2.206 -0.830 -3.749; O 3.284 -1.447 -4.424; C 2.400 0.714 -3.740; O 2.373 1.197 -5.067; C 1.338 1.383 -2.866; O 1.505 1.311 -1.604; O 0.352 1.899 -3.434; H 1.251 -1.045 -4.256; H 3.396 0.925 -3.324; O 0.910 1.808 1.608; O -0.365 -1.579 2.049; O -1.995 -1.488 -0.690; O 2.340 -0.910 0.800; O -1.367 1.681 -1.377; O -2.002 0.821 1.500; H 3.326 -1.076 -5.320; H 1.447 1.421 -5.273; H 1.893 1.755 1.704; H 0.540 1.567 2.489; H 0.259 -2.338 2.134; H -1.274 -1.929 2.105; H -1.853 -2.393 -1.079; H -2.518 -1.649 0.132; H 2.797 -1.209 -0.022; H 2.895 -0.196 1.193; H -0.884 1.835 -2.228; H -2.268 1.342 -1.605; H -1.587 0.887 2.393; H -2.436 1.698 1.353; O -3.645 0.323 -1.962; H -4.415 0.468 -1.392; H -3.163 -0.436 -1.555; O -3.011 3.351 1.318; H -3.653 3.525 0.612; H -2.150 3.688 0.967; O -1.630 -4.008 -1.597; H -2.255 -4.606 -1.161; H -0.755 -4.173 -1.163; O 3.585 1.348 1.685; H 4.257 1.558 2.349; H 3.930 1.649 0.797; O 4.122 1.965 -0.837; H 3.205 1.742 -1.114; H 4.669 1.232 -1.208; O 0.896 -4.029 -0.623; H 1.150 -3.954 0.320; H 0.978 -3.112 -0.964; O -3.186 -1.604 1.757; H -3.024 -0.632 1.777; H -4.122 -1.742 1.964; O 5.482 -0.209 -1.903; H 6.103 -0.619 -1.282; H 4.696 -0.807 -1.911; O -1.035 0.877 6.376; H -1.939 0.591 6.584; H -0.473 0.354 6.968; O -0.406 0.679 3.710; H -0.623 0.697 4.671; H -0.291 -0.255 3.441; O -0.523 3.818 0.231; H 0.054 3.262 0.798; H -0.826 3.178 -0.449; O 1.717 -3.295 1.962; H 2.236 -3.658 2.695; H 2.174 -2.471 1.667"}], "run_times": ["a search by a learned potential (OrbMol-v2, with a cheap continuum), with single points by B3LYP-D4 in C-PCM water in PySCF, 2 runs (3 to 31 atoms): 18 to 640 s each on 8 vCPUs (AMD EPYC).", "relaxation of the likeliest forms by B3LYP-D4 in C-PCM water, in PySCF, 5 runs (28 to 33 atoms): 551 to 4,734 s each on 16 vCPUs (AMD EPYC, Intel Xeon).", "a search by a learned potential (OrbMol-v2, with a cheap continuum), with single points and forces by B3LYP-D4 in C-PCM water in PySCF (31 atoms): 680 s on 8 vCPUs (AMD EPYC).", "a search by a learned potential (OrbMol-v2, with a cheap continuum and a closed-shell stand-in for the centre), with single points by B3LYP-D4 in C-PCM water in PySCF (28 atoms): 506 s on 8 vCPUs (AMD EPYC).", "a search by a learned potential (OrbMol-v2, with a cheap continuum and a closed-shell stand-in for the centre), with single points and forces by B3LYP-D4 in C-PCM water in PySCF (28 atoms): 740 s on 8 vCPUs (AMD EPYC).", "relaxation of the likeliest forms by B3LYP-D4 in C-PCM water, in PySCF, 2 runs (14 to 19 atoms): 79 to 372 s each on 8 vCPUs (AMD EPYC).", "relaxation of the likeliest forms by B3LYP-D4 in C-PCM water, in PySCF (3 atoms): 17 s on 4 vCPUs (AMD EPYC).", "vibrations by B3LYP-D4 in C-PCM water, in PySCF (3 atoms): 5 s on 4 vCPUs (AMD EPYC).", "def2-TZVPD single points in PySCF, in four functionals in SMD water, and in ωB97M-V also in C-PCM and a vacuum, 5 runs (3 to 25 atoms): 11 to 1,155 s each on 4 vCPUs (AMD EPYC, Intel Xeon).", "def2-TZVPD single points in PySCF, in four functionals in SMD water, and in ωB97M-V also in C-PCM and a vacuum, 12 runs (24 to 30 atoms): 748 to 2,120 s each on 8 vCPUs (AMD EPYC, Intel Xeon).", "vibrations by B3LYP-D4 in C-PCM water, in PySCF, 6 runs (28 to 33 atoms): 800 to 1,321 s each on 32 vCPUs (AMD EPYC, Intel Xeon).", "vibrations by B3LYP-D4 in C-PCM water, in PySCF, 3 runs (14 to 25 atoms): 124 to 1,107 s each on 16 vCPUs (AMD EPYC, Intel Xeon).", "a search of outer waters by a learned potential (OrbMol-v2, with a cheap continuum), 9 runs (50 to 72 atoms): 767 to 1,706 s each on 32 vCPUs (AMD EPYC, Intel Xeon).", "relaxation with outer waters by B3LYP-D4 in C-PCM water, in PySCF, 12 runs (61 to 72 atoms): 1,302 to 6,445 s each on 32 vCPUs (AMD EPYC, Intel Xeon).", "a search of outer waters by a learned potential (OrbMol-v2, with a cheap continuum), with a closed-shell stand-in for the centre, 6 runs (61 to 72 atoms): 1,698 to 2,840 s each on 32 vCPUs (AMD EPYC).", "def2-TZVPD single points in PySCF, in three functionals in SMD water, 4 runs (61 to 64 atoms): 1,321 to 1,954 s each on 32 vCPUs (AMD EPYC, Intel Xeon).", "vibrations with outer waters by B3LYP-D4 in C-PCM water, in PySCF, 25 runs (50 to 69 atoms): 1,319 to 4,977 s each on 32 vCPUs (AMD EPYC, Intel Xeon).", "a search by a learned potential (OrbMol-v2, with a cheap continuum), with single points by B3LYP-D4 in C-PCM water in PySCF, 2 runs (14 to 33 atoms): 129 to 1,486 s each on 16 vCPUs (AMD EPYC, Intel Xeon).", "relaxation with outer waters by B3LYP-D4 in C-PCM water, in PySCF, 3 runs (50 atoms): 909 to 1,165 s each on 16 vCPUs (AMD EPYC).", "def2-TZVPD single points in PySCF, in three functionals in SMD water, 3 runs (50 atoms): 1,059 to 1,261 s each on 16 vCPUs (AMD EPYC, Intel Xeon).", "a search by a learned potential (OrbMol-v2, with a cheap continuum), with single points and forces by B3LYP-D4 in C-PCM water in PySCF, 2 runs (36 to 39 atoms): 3,653 to 4,167 s each on 16 vCPUs (AMD EPYC, Intel Xeon).", "relaxation of the likeliest forms by B3LYP-D4 in C-PCM water, in PySCF, 3 runs (36 to 39 atoms): 3,370 to 4,875 s each on 32 vCPUs (AMD EPYC).", "a search by a learned potential (OrbMol-v2, with a cheap continuum and a closed-shell stand-in for the centre), with single points by B3LYP-D4 in C-PCM water in PySCF (39 atoms): 4,145 s on 16 vCPUs (AMD EPYC).", "a search by a learned potential (OrbMol-v2, with a cheap continuum and a closed-shell stand-in for the centre), with single points and forces by B3LYP-D4 in C-PCM water in PySCF (39 atoms): 4,609 s on 16 vCPUs (Intel Xeon).", "def2-TZVPD single points in PySCF, in four functionals in SMD water, and in ωB97M-V also in C-PCM and a vacuum, 7 runs (33 to 39 atoms): 930 to 2,266 s each on 16 vCPUs (AMD EPYC, Intel Xeon).", "a search for forms with more bound waters by a learned potential (OrbMol-v2, with a cheap continuum), with single points by B3LYP-D4 in C-PCM water in PySCF (36 atoms): 351 s on 16 vCPUs (Intel Xeon).", "def2-TZVPD single points in PySCF, in three functionals in SMD water, 2 runs (69 to 72 atoms): 1,687 to 2,370 s each on 60 vCPUs (AMD EPYC, Intel Xeon)."]}